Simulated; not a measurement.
{"formula": "Sc2CoPd", "space_group": "P4/mmm", "property": "Bader charges", "method": {"name": "r²SCAN, with Bader's analysis of the density", "program": "our DFT code", "known_error": "In our tests on over 100 crystals, our DFT code's and VASP's mean charges of an element differed by 0.01 e in the median, and by about 0.3 e at most, in perchlorates, where our DFT code's match a calculation with all the electrons."}, "notes": ["A Bader charge is not an oxidation state: in a salt it's usually smaller, and in an alloy it also counts how the atoms share the space.", "Our own script averages the atoms' charges, and gives any maximum of the density on a bond between two like atoms of a non-metal or metalloid to those atoms.", "Electrons between the atoms, as in an electride, count as an atom's unless the density has a maximum there.", "The remaining notes are on the crystal's structure and ground state.", "r²SCAN puts the magnetic metals Cr, Fe and Co too low in energy beside many of their compounds, so one that has been made can seem unstable, most of all where that element is among its competing phases.", "r²SCAN can give a metal moments that are too large, or that the real one lacks, and can choose the wrong order."], "caution": "The crystal's structure or ground state is in some doubt; see the notes after the results.", "structure": {"cell": {"a": 4.542, "c": 3.274}, "sites": [["Sc", "2e", 0, 0.5, 0.5], ["Co", "1a", 0, 0, 0], ["Pd", "1c", 0.5, 0.5, 0]], "relaxed_in": "r²SCAN", "starting_structure": "a calculated one from the Alexandria database"}, "values": {"mean_charges_e": {"Sc": 1.52, "Co": -1.28, "Pd": -1.76}, "mean_basin_volumes_Å3": {"Sc": 10.9, "Co": 21.0, "Pd": 24.8}}, "ground_state": {"method": "r²SCAN", "program": "our DFT code", "energy_above_hull_meV_per_atom": 31, "magnetic_order": "antiferromagnetic"}, "notes_on_the_results": {"notes": ["The remaining notes are on the crystal's structure and ground state.", "The crystal lies 31 meV per atom above another structure of this formula, one from Alexandria in space group P4/mmm too but with its atoms arranged differently."]}, "run_times": {"this_property": ["Our DFT code, r²SCAN single point with Bader charges (8 atoms, 1,584 k-points, spin-polarised): 19 s on 16 vCPUs (AMD EPYC)."]}}